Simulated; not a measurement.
{"guest": "I", "face": "CoSi₂(110)", "about": "I in place of Si, from the face inwards. That bears on whether it gathers at the face of a growing film of CoSi2, or is buried in it. The face was cut from the crystal with a = 5.35 Å, with Co and Si outermost.", "method": "Plane-wave PAW DFT in VASP 6.6.1, with its usual datasets at 450 eV. rev-vdW-DF2 made the structures, from the proposals of the learned potential PET-MAD. RPBE, BEEF-vdW and r²SCAN+rVV10 are single points on those, with all lengths scaled to each one's own lattice. The face is an ideal one, in a small cell with no other defect, and energies are electronic unless they say otherwise. The slab is Co24Si48, 9.5 Å thick with its lowest 24 atoms held, in a cell of 0.81 nm² by 23 Å. Its k-mesh is 2×2 shifted for structures and 4×4 shifted for energies, which are extrapolated from a Gaussian smearing of 0.2 eV, and have a dipole correction. The slab's runs have no spin, and each state was tested for a magnet from one start in rev-vdW-DF2. Against rev-vdW-DF2's, lengths are +0.7% in RPBE, +0.2% in BEEF-vdW, -0.7% in r²SCAN+rVV10. The guest is counted from HI less ½ H2, in the gas, and the atom that it replaces from solid Si, which needn't be in equilibrium with this compound.", "search": "One Si atom was replaced in each of 3 of its planes. At each site, PET-MAD relaxed 32 starts up to 1.5 Å off the site, and DFT the lowest one or two that stayed within 2.4 Å of it and left the other atoms on theirs. Any structure in which whole planes of the film had slid was set aside, even if lower, since these values are for the unfaulted film. The guest may be lower between the atoms, on top of the face, or where a neighbour has filled the site, none of which is sought here, and nor is any barrier.", "known_errors": ["Our check against measurements, mostly quoted ones, had only lone atoms in pure metals, with no halogen and only two on a lattice site. It added the interstitials' zero-point energies. For the deepest H's energy against the enthalpy of solution in the bulk, in 14 cases (H), rev-vdW-DF2 was off by a mean 0.11 eV (24% of their mean size), and by 21% in the changes between them, which met our mark. The first figure is 42% in RPBE, 52% in BEEF-vdW and 23% in r²SCAN+rVV10. For the face's state against the deepest, beside the enthalpy of segregation, in 15 cases (C, S, Si and H), rev-vdW-DF2 was off by a mean 0.29 eV (23% of their mean size), and by 56% in the changes between them, which missed our mark. The first figure is 25% in RPBE, 25% in BEEF-vdW and 30% in r²SCAN+rVV10. Those on a lattice site were off by 0.70 eV (50%) and 0.75 eV (79%), against measurements that we had marked beforehand as weak.", "In random samples, the differences between a case's states and tops moved by a mean 0.01 eV (1% of their mean size) and at most 0.10 eV, in 174 cases, with two more k-points each way in rev-vdW-DF2. Lone atoms' formation energies then moved by a mean 0.01 eV (1% of their mean size) and at most 0.14 eV, in 171 cases. The Bader charges' grid wasn't tested.", "Our DFT code, a second code with its own datasets, differed on the energies between states and tops by a mean 0.02 eV (1% of their mean size) and at most 0.14 eV, in 122 cases, and in r²SCAN+rVV10 by a mean 0.02 eV (1% of their mean size) and at most 0.15 eV, in 122 cases. It didn't repeat the formation energies.", "On lattice sites, a larger slab moved those differences in rev-vdW-DF2 by a mean 0.11 eV (13% of their mean size) and at most 0.53 eV, in 18 cases, and the formation energies by a mean 0.09 eV (5% of their mean size) and at most 0.59 eV, in 20 cases.", "Between the atoms, a larger slab moved those differences in rev-vdW-DF2 by a mean 0.08 eV (4% of their mean size) and at most 0.37 eV, in 9 cases, and the formation energies by a mean 0.05 eV (4% of their mean size) and at most 0.20 eV, in 9 cases.", "With three times the starts, on the same potential, 1 of 119 states and 1 of 15 tops were new or over 0.05 eV lower."], "sites": [{"site_under_the_outermost_atoms_Å": 0.0, "the_guest_lies": "beside or over the vacancy, rather than in it", "formation_energy_eV": {"rev-vdW-DF2": -0.53, "RPBE": 0.04, "BEEF-vdW": -0.4, "r²SCAN+rVV10": -0.46, "range": "0.57 eV, 159% of their mean size", "signs": "differ"}, "energy_over_that_at_3.8_Å_eV": {"rev-vdW-DF2": -3.91, "RPBE": -3.99, "BEEF-vdW": -4.07, "r²SCAN+rVV10": -4.28, "range": "0.37 eV, 9% of their mean size", "signs": "agree"}, "in_rev-vdW-DF2": {"move_off_the_site_Å": 1.18, "height_over_the_clean_face's_outermost_atoms_Å": 1.11, "nearest_neighbours_Å": {"Co": [2.63, 2.64, 3.11], "Si": [2.91]}, "bader_charge_e": -0.19, "largest_move_of_a_film_atom_Å": 0.25, "it_and_its_neighbours_Å": "I 0.00 0.00 1.11; Co 2.37 0.16 -0.03; Co -0.64 2.29 -0.03; Si -1.52 -2.15 -0.12; Co -0.60 -0.84 -1.82"}}, {"site_under_the_outermost_atoms_Å": 1.9, "the_guest_lies": "in the site", "formation_energy_eV": {"rev-vdW-DF2": 3.12, "RPBE": 3.81, "BEEF-vdW": 3.41, "r²SCAN+rVV10": 3.61, "range": "0.69 eV, 20% of their mean size", "signs": "agree"}, "energy_over_that_at_3.8_Å_eV": {"rev-vdW-DF2": -0.26, "RPBE": -0.21, "BEEF-vdW": -0.26, "r²SCAN+rVV10": -0.22, "range": "0.05 eV, 21% of their mean size", "signs": "agree"}, "in_rev-vdW-DF2": {"move_off_the_site_Å": 0.31, "height_over_the_clean_face's_outermost_atoms_Å": -1.58, "nearest_neighbours_Å": {"Co": [2.38, 2.44, 2.44, 2.49], "Si": [2.8, 2.9]}, "bader_charge_e": -0.01, "largest_move_of_a_film_atom_Å": 0.58, "it_and_its_neighbours_Å": "I 0.00 0.00 -1.58; Co -0.90 -1.27 0.22; Co -0.74 2.30 -1.90; Co 2.42 0.07 -1.90; Co -0.72 -1.02 -3.73; Si -1.61 -2.28 -1.78; Si 1.67 2.36 -1.85"}}, {"site_under_the_outermost_atoms_Å": 3.8, "the_guest_lies": "in the site", "formation_energy_eV": {"rev-vdW-DF2": 3.37, "RPBE": 4.02, "BEEF-vdW": 3.67, "r²SCAN+rVV10": 3.82, "range": "0.65 eV, 17% of their mean size", "signs": "agree"}, "in_rev-vdW-DF2": {"move_off_the_site_Å": 0.11, "height_over_the_clean_face's_outermost_atoms_Å": -3.71, "nearest_neighbours_Å": {"Co": [2.38, 2.4, 2.4, 2.4], "Si": [2.8, 2.86, 2.86, 2.88, 2.9, 2.9]}, "bader_charge_e": 0.0, "largest_move_of_a_film_atom_Å": 0.28, "it_and_its_neighbours_Å": "I 0.00 0.00 -3.71; Co -0.80 -1.13 -1.78; Co 2.40 0.04 -3.72; Co -0.76 2.28 -3.72; Co -0.77 -1.08 -5.72; Si -1.62 -2.28 -3.72; Si 1.67 -1.10 -5.77; Si -1.59 1.21 -5.77; Si 1.66 2.35 -3.76; Si -1.60 1.20 -1.61; Si 1.67 -1.11 -1.61"}}], "run_times": ["rev-vdW-DF2 single points on a crystal at several volumes in VASP, 2 runs (2 to 3 atoms): 390 to 395 s each on 16 vCPUs (AMD EPYC).", "RPBE single points on a crystal at several volumes in VASP, 2 runs (2 to 3 atoms): 23 to 37 s each on 16 vCPUs (AMD EPYC).", "BEEF-vdW single points on a crystal at several volumes in VASP, 2 runs (2 to 3 atoms): 395 to 445 s each on 16 vCPUs (AMD EPYC).", "r²SCAN+rVV10 single points on a crystal at several volumes in VASP, 2 runs (2 to 3 atoms): 148 to 367 s each on 16 vCPUs (AMD EPYC).", "a search with the learned potential PET-MAD, 4 runs (72 atoms): 59 to 119 s each on 16 vCPUs (AMD EPYC, Intel Xeon).", "rev-vdW-DF2 relaxation of a slab in VASP, with the learned potential PET-MAD choosing the steps, 6 runs (72 atoms): 403 to 812 s each on 16 vCPUs (AMD EPYC, Intel Xeon).", "rev-vdW-DF2 single point on a slab in VASP, with Bader's charges by critic2, 4 runs (72 atoms): 439 to 657 s each on 16 vCPUs (AMD EPYC, Intel Xeon).", "RPBE, BEEF-vdW and r²SCAN+rVV10 single points on a slab in VASP, 4 runs (72 atoms): 2,186 to 2,952 s each on 16 vCPUs (AMD EPYC).", "rev-vdW-DF2 test for spin in VASP, 4 runs (72 atoms): 667 to 1,066 s each on 16 vCPUs (AMD EPYC, Intel Xeon).", "rev-vdW-DF2 relaxation of a molecule, and its single points in four functionals, in VASP, 2 runs (2 atoms): 132 to 291 s each on 16 vCPUs (AMD EPYC, Intel Xeon)."]}